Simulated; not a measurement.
{"formula": "C18H16O4", "space_group": "P2_1", "property": "electric field gradients and quadrupole couplings", "method": {"name": "r²SCAN+rVV10", "program": "dft", "known_error": "In our tests on 74 crystals, 83 quadrupole couplings of various elements lay typically 10% from the measured ones, and within 25% four times in five, though small ones can be far off."}, "notes": ["The gradients are for atoms at rest. Vzz is the tensor's principal value of largest size. A coupling is the size of eQVzz/h, for the isotope's tabulated quadrupole moment Q (Stone, IAEA, INDC(NDS)-0833, 2021). A site's number counts its element's sites in the structure's order.", "Our tests had no ²H. Where water or a CH₃, NH₃ or NH₄ group turns, a measured coupling is an average, and can be far smaller.", "The remaining notes are on the crystal's structure and ground state.", "In a crystal of molecules, the gap in r²SCAN+rVV10 was typically 35 to 45% narrower than by G₀W₀ in our tests."], "caution": "Some of these results are doubtful; see the notes after them.", "structure": {"cell": {"a": 8.22, "b": 6.021, "c": 14.049, "beta": 89.22}, "sites": [["C", "2a", -0.0203, 0, 0.0963], ["C", "2a", 0.1311, 0.9483, 0.4568], ["C", "2a", 0.1607, 0.9488, 0.553], ["C", "2a", 0.1192, 0.3179, 0.1508], ["C", "2a", 0.1739, 0.7296, 0.2969], ["C", "2a", 0.1874, 0.7696, 0.4017], ["C", "2a", 0.2452, 0.7724, 0.5973], ["C", "2a", 0.2752, 0.773, 0.696], ["C", "2a", 0.2699, 0.5925, 0.4426], ["C", "2a", 0.2594, 0.5111, 0.2837], ["C", "2a", 0.3008, 0.5874, 0.5415], ["C", "2a", 0.3541, 0.5981, 0.7382], ["C", "2a", 0.2816, 0.393, 0.1906], ["C", "2a", 0.3135, 0.4353, 0.3682], ["C", "2a", 0.3676, 0.128, 0.942], ["C", "2a", 0.4072, 0.4152, 0.6835], ["C", "2a", 0.3822, 0.4112, 0.5868], ["C", "2a", 0.3714, 0.5374, 0.1175], ["H", "2a", -0.0697, 0.0876, 0.0354], ["H", "2a", 0.0148, 0.8311, 0.0784], ["H", "2a", 0.1085, 0.5016, 0.8452], ["H", "2a", 0.0475, 0.7215, 0.2729], ["H", "2a", 0.0659, 0.0852, 0.4246], ["H", "2a", 0.1198, 0.0868, 0.5967], ["H", "2a", 0.2341, 0.9129, 0.7385], ["H", "2a", 0.2441, 0.0744, 0.9278], ["H", "2a", 0.2304, 0.8621, 0.2542], ["H", "2a", 0.3758, 0.603, 0.8142], ["H", "2a", 0.4, 0.0871, 1.0148], ["H", "2a", 0.3796, 0.2816, 0.3784], ["H", "2a", 0.3565, 0.2466, 0.2029], ["H", "2a", 0.4674, 0.276, 0.7171], ["H", "2a", 0.4236, 0.2705, 0.545], ["H", "2a", 0.3828, 0.3057, 0.9293], ["O", "2a", -0.0004, 0.4326, 0.1427], ["O", "2a", 0.1282, 0.1038, 0.1274], ["O", "2a", 0.3089, 0.665, 0.0626], ["O", "2a", 0.4687, 0.0035, 0.8764]], "relaxed_in": "r²SCAN+rVV10", "starting_structure": "a measured one from the Crystallography Open Database"}, "values": {"sites": {"C1": {"Vzz_1e21_V_per_m2": 5.31, "asymmetry": 0.07}, "C2": {"Vzz_1e21_V_per_m2": 2.86, "asymmetry": 0.16}, "C3": {"Vzz_1e21_V_per_m2": 2.69, "asymmetry": 0.25}, "C4": {"Vzz_1e21_V_per_m2": 3.3, "asymmetry": 0.96}, "C5": {"Vzz_1e21_V_per_m2": 0.61, "asymmetry": 0.27}, "C6": {"Vzz_1e21_V_per_m2": 2.59, "asymmetry": 0.49}, "C7": {"Vzz_1e21_V_per_m2": 2.82, "asymmetry": 0.11}, "C8": {"Vzz_1e21_V_per_m2": 2.98, "asymmetry": 0.2}, "C9": {"Vzz_1e21_V_per_m2": 2.47, "asymmetry": 0.42}, "C10": {"Vzz_1e21_V_per_m2": -1.93, "asymmetry": 0.74}, "C11": {"Vzz_1e21_V_per_m2": 2.59, "asymmetry": 0.11}, "C12": {"Vzz_1e21_V_per_m2": 2.71, "asymmetry": 0.26}, "C13": {"Vzz_1e21_V_per_m2": -1.08, "asymmetry": 0.58}, "C14": {"Vzz_1e21_V_per_m2": 2.71, "asymmetry": 0.31}, "C15": {"Vzz_1e21_V_per_m2": 5.1, "asymmetry": 0.11}, "C16": {"Vzz_1e21_V_per_m2": 2.85, "asymmetry": 0.19}, "C17": {"Vzz_1e21_V_per_m2": 2.95, "asymmetry": 0.18}, "C18": {"Vzz_1e21_V_per_m2": 3.31, "asymmetry": 0.95}, "H1": {"Vzz_1e21_V_per_m2": 2.72, "asymmetry": 0.11, "isotope": "2H", "quadrupole_coupling_size_MHz": 0.188, "highest_NQR_line_MHz": 0.146}, "H2": {"Vzz_1e21_V_per_m2": 2.76, "asymmetry": 0.09, "isotope": "2H", "quadrupole_coupling_size_MHz": 0.191, "highest_NQR_line_MHz": 0.148}, "H3": {"Vzz_1e21_V_per_m2": 2.73, "asymmetry": 0.1, "isotope": "2H", "quadrupole_coupling_size_MHz": 0.188, "highest_NQR_line_MHz": 0.146}, "H4": {"Vzz_1e21_V_per_m2": 2.72, "asymmetry": 0.01, "isotope": "2H", "quadrupole_coupling_size_MHz": 0.188, "highest_NQR_line_MHz": 0.141}, "H5": {"Vzz_1e21_V_per_m2": 2.85, "asymmetry": 0.06, "isotope": "2H", "quadrupole_coupling_size_MHz": 0.197, "highest_NQR_line_MHz": 0.151}, "H6": {"Vzz_1e21_V_per_m2": 2.9, "asymmetry": 0.07, "isotope": "2H", "quadrupole_coupling_size_MHz": 0.201, "highest_NQR_line_MHz": 0.154}, "H7": {"Vzz_1e21_V_per_m2": 2.87, "asymmetry": 0.07, "isotope": "2H", "quadrupole_coupling_size_MHz": 0.198, "highest_NQR_line_MHz": 0.152}, "H8": {"Vzz_1e21_V_per_m2": 2.71, "asymmetry": 0.1, "isotope": "2H", "quadrupole_coupling_size_MHz": 0.187, "highest_NQR_line_MHz": 0.145}, "H9": {"Vzz_1e21_V_per_m2": 2.72, "asymmetry": 0.03, "isotope": "2H", "quadrupole_coupling_size_MHz": 0.188, "highest_NQR_line_MHz": 0.143}, "H10": {"Vzz_1e21_V_per_m2": 2.89, "asymmetry": 0.05, "isotope": "2H", "quadrupole_coupling_size_MHz": 0.2, "highest_NQR_line_MHz": 0.152}, "H11": {"Vzz_1e21_V_per_m2": 2.77, "asymmetry": 0.11, "isotope": "2H", "quadrupole_coupling_size_MHz": 0.192, "highest_NQR_line_MHz": 0.149}, "H12": {"Vzz_1e21_V_per_m2": 2.87, "asymmetry": 0.06, "isotope": "2H", "quadrupole_coupling_size_MHz": 0.198, "highest_NQR_line_MHz": 0.152}, "H13": {"Vzz_1e21_V_per_m2": 2.68, "asymmetry": 0.01, "isotope": "2H", "quadrupole_coupling_size_MHz": 0.185, "highest_NQR_line_MHz": 0.139}, "H14": {"Vzz_1e21_V_per_m2": 2.87, "asymmetry": 0.06, "isotope": "2H", "quadrupole_coupling_size_MHz": 0.199, "highest_NQR_line_MHz": 0.152}, "H15": {"Vzz_1e21_V_per_m2": 2.88, "asymmetry": 0.07, "isotope": "2H", "quadrupole_coupling_size_MHz": 0.199, "highest_NQR_line_MHz": 0.153}, "H16": {"Vzz_1e21_V_per_m2": 2.75, "asymmetry": 0.1, "isotope": "2H", "quadrupole_coupling_size_MHz": 0.19, "highest_NQR_line_MHz": 0.147}, "O1": {"Vzz_1e21_V_per_m2": -14.6, "asymmetry": 0.02, "Vzz_axis": "at 89° to its shortest bond (to C)", "isotope": "17O", "quadrupole_coupling_size_MHz": 9.06, "highest_NQR_line_MHz": 2.72}, "O2": {"Vzz_1e21_V_per_m2": 15.2, "asymmetry": 0.3, "Vzz_axis": "at 33° to its shortest bond (to C)", "isotope": "17O", "quadrupole_coupling_size_MHz": 9.43, "highest_NQR_line_MHz": 2.78}, "O3": {"Vzz_1e21_V_per_m2": -14.8, "asymmetry": 0.07, "Vzz_axis": "at 90° to its shortest bond (to C)", "isotope": "17O", "quadrupole_coupling_size_MHz": 9.18, "highest_NQR_line_MHz": 2.75}, "O4": {"Vzz_1e21_V_per_m2": 15.5, "asymmetry": 0.32, "Vzz_axis": "at 34° to its shortest bond (to C)", "isotope": "17O", "quadrupole_coupling_size_MHz": 9.61, "highest_NQR_line_MHz": 2.83}}}, "ground_state": {"method": "r²SCAN+rVV10", "program": "dft", "energy_above_hull_meV_per_atom": 195, "magnetic_order": "none"}, "notes_on_the_results": {"notes": ["By Löwdin's projections, O2's p orbital along the axis of Vzz holds 1.27 electrons, and the two across it 1.70 each on average; O3's p orbital along the axis of Vzz holds 1.81 electrons, and the two across it 1.47 each on average; O4's p orbital along the axis of Vzz holds 1.27 electrons, and the two across it 1.70 each on average. These counts move charge from anions to cations, so they compare only between sites with like neighbours, and to about 0.03 electron. In our tests such counts followed large changes of a gradient, but not always those of about 10%.", "Where the asymmetry is near 1, Vzz's sign and axis say little.", "The remaining notes are on the crystal's structure and ground state.", "The crystal's relaxation moved far from the starting structure.", "Its volume ends 7% smaller and its cell's c ends 6% shorter than in the measured structure from which it began. The calculation leaves out thermal and zero-point expansion."]}, "run_times": {"this_property": ["r²SCAN+rVV10 single point with electric field gradients (76 atoms, 60 k-points): 72 s on 16 vCPUs (Intel Xeon).", "r²SCAN+rVV10 single point (76 atoms, 60 k-points): 61 s on 16 vCPUs (Intel Xeon).", "Together these used 35 vCPU-minutes."]}}